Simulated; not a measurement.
{"formula": "Sr2MgPd2Zn", "space_group": "Ibam", "property": "Bader charges", "method": {"name": "r²SCAN, with Bader's analysis of the density", "program": "our DFT code", "known_error": "In our tests on over 100 crystals, our DFT code's and VASP's mean charges of an element differed by 0.01 e in the median, and by about 0.3 e at most, in perchlorates, where our DFT code's match a calculation with all the electrons."}, "notes": ["A Bader charge is not an oxidation state: in a salt it's usually smaller, and in an alloy it also counts how the atoms share the space.", "Our own script averages the atoms' charges, and gives any maximum of the density on a bond between two like atoms of a non-metal or metalloid to those atoms.", "Electrons between the atoms, as in an electride, count as an atom's unless the density has a maximum there."], "structure": {"cell": {"a": 6.146, "b": 15.36, "c": 6.222}, "sites": [["Sr", "8j", 0.2449, 0.3313, 0], ["Mg", "4a", 0, 0, 0.25], ["Pd", "8j", 0.2402, 0.5991, 0], ["Zn", "4b", 0.5, 0, 0.25]], "relaxed_in": "r²SCAN", "starting_structure": "a calculated one from the Alexandria database"}, "values": {"mean_charges_e": {"Sr": 1.28, "Mg": 1.42, "Pd": -1.99, "Zn": 0.0}, "mean_basin_volumes_Å3": {"Sr": 22.2, "Mg": 7.5, "Pd": 38.6, "Zn": 17.8}}, "ground_state": {"method": "r²SCAN", "program": "our DFT code", "energy_above_hull_meV_per_atom": 31, "magnetic_order": "none"}, "run_times": {"this_property": ["Our DFT code, r²SCAN single point with Bader charges (12 atoms, 288 k-points): 44 s on 4 vCPUs (AMD EPYC)."]}}